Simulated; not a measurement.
{"formula": "Cs3Y2NpTe6", "space_group": "C2/m", "property": "refractive index and optical absorption", "method": {"name": "r²SCAN+rVV10 by independent particles, moved to HSE06's gap, without excitons, local fields, phonons or spin–orbit coupling", "program": "dft", "known_error": "We have no test on magnets, and in our tests on 54 other crystals with direct gaps over 1.2 eV, it missed the refractive index measured below the gap by 3% on average."}, "notes": ["In a magnet one shift for all transitions is crude, and those within an ion's own shell, which colour many such crystals, are missing. Its magnetic order, with its orbitals, has less symmetry than the given structure, and so adds to any difference between polarisations. Domains, or warmth, would average that part out. With Np, spin–orbit coupling could lower the edge by anything from almost nothing to about 1.2 eV, and no value from this spectrum is corrected for that. If p, d or f levels of Np and Te form a band edge, spin–orbit coupling mixes them, which can brighten a weak or forbidden transition, though not one that parity forbids, and can shrink the spread between polarisations. r²SCAN+rVV10 misplaces the f levels of Np, so the transitions from or to them are unreliable.", "Spin–orbit coupling, which is left out, splits a partly filled f shell, and may change the gap and this spectrum markedly.", "The onsets share the error of HSE06's gap. We have no test on such magnets, and in our tests on four magnetic dioxides of actinides HSE06 missed the measured gap by 0.3 eV on average.", "The remaining notes are on the crystal's structure and ground state.", "A partly filled 5f shell has several states in r²SCAN, and a calculation can end in one that is up to 0.1 eV per atom above the lowest, with another gap and another ranking of the magnetic orders.", "The ground state's moments on neptunium are the spins alone, without the orbital moments that spin–orbit coupling brings. The real moments on neptunium, and their order, may be quite different, or they may vanish.", "With moments on an open 5f shell, the gap in r²SCAN+rVV10 was typically one to two thirds of HSE06's in our tests, both without spin–orbit coupling, which may narrow them.", "With spin–orbit coupling a gap in r²SCAN+rVV10 is usually too narrow, so it needn't be nearer the real one than the gap without.", "r²SCAN+rVV10 can choose the wrong magnetic order, or give one to a crystal that really has none."], "caution": "Some of these results are doubtful; see the notes after them.", "structure": {"cell": {"a": 7.866, "b": 13.647, "c": 9.243, "beta": 106.56}, "sites": [["Cs", "2a", 0, 0, 0], ["Cs", "4g", 0, 0.3354, 0], ["Y", "4h", 0, 0.167, 0.5], ["Np", "2d", 0, 0.5, 0.5], ["Te", "4i", 0.2246, 0, 0.6923], ["Te", "8j", 0.234, 0.3301, 0.6931]], "relaxed_in": "r²SCAN+rVV10", "starting_structure": "a calculated one from the Alexandria database"}, "values": {"refractive_index_at_long_wavelengths": 2.43, "electronic_permittivity": 5.91, "refractive_index_at_589_nm": 2.79, "refractive_index_at_589_nm_by_polarisation": {"nearly perpendicular to the ab plane": 2.56, "at 33° from a": 2.77, "at 33° from b": 3.0}, "birefringence_at_long_wavelengths": 0.153, "birefringence_at_589_nm": 0.439, "abbe_number": null, "onset_of_direct_absorption_at_1_per_μm_eV": 2.11, "onset_above_band_gap_eV": 0.28, "onset_of_direct_absorption_at_10_per_μm_eV": 3.13, "direct_absorption_at_589_nm_per_μm": 0.99, "efficiency_of_an_ideal_solar_cell_0.5_μm_thick_by_direct_absorption_percent": 18.4}, "ground_state": {"method": "r²SCAN+rVV10", "program": "dft", "energy_above_hull_meV_per_atom": 3, "magnetic_order": "antiferromagnetic", "kind_of_order_is_decided_in_this_method": false}, "notes_on_the_results": {"notes": ["Every transition is moved up by 0.69 eV, which makes the least direct gap 1.92 eV, as in HSE06. The band gap in HSE06 is 1.82 eV, and without phonons nothing is absorbed between the two.", "The transition across r²SCAN+rVV10's least direct gap is weak: its Kane energy 2|p|²/m is 0.11 eV, as a mean over polarisations. The first transition at that point whose mean Kane energy is 1 eV or more lies 1.29 eV higher.", "Some polarisation reaches 1 per μm at 2.01 eV, and at 2.24 eV all of them do, a spread of 0.23 eV. The first polarisation lies at 40° from a and the last at 36° from c, 78° apart.", "Up to 9 eV, the mean ε₂, smoothed by 0.1 eV, has peaks of 1.6 at 2.6 eV, 7.3 at 3.7 eV and 7.8 at 5.7 eV.", "Light of 589 nm lies above the direct gap, so the index there is the real part of a complex one, which we haven't tested and which can change fast with the wavelength. The mean index rises by 0.1338 from 656 to 486 nm, for an Abbe number of 13.4, which doesn't count, since the crystal absorbs at or near those wavelengths.", "Sunlight (AM1.5G) offers 19.1 mA/cm² above the band gap of 1.82 eV, of which a film 500 nm thick on a mirror, with no reflection at its front, absorbs 13.2 by direct transitions. With only the radiative loss of a perfect absorber with that gap, a film's efficiency would be 18.4%.", "The remaining notes are on the crystal's structure and ground state.", "The ground state's band edges weren't searched for again with spin–orbit coupling, so its gap with that may be too wide.", "Its orders lie further apart than couplings of spins could put them, mostly by their fillings of the 5f orbitals, so the order is in doubt."]}, "run_times": {"this_property": ["HSE06 single point with band energies, 2 runs (24 atoms, 6 k-points, bands at 6 k-points, spin-polarised): 28 to 29 min each on 32 vCPUs (Intel Xeon).", "PBEsol+U single point, 2 runs (24 atoms, 4 k-points, spin-polarised): 66 s to 21 min each on 4 vCPUs (Intel Xeon).", "PBEsol+U search for the lowest filling of the orbitals (24 atoms, 4 k-points, spin-polarised, light settings): 8.4 min on 4 vCPUs (Intel Xeon).", "r²SCAN+rVV10 single point with independent-particle optics, with its SCF unconverged, 4 runs (24 atoms, 48 k-points, spin-polarised): from 17 min to 28 min (both of those: 1 k-point for the optics, 86 empty bands) on 16 vCPUs (Intel Xeon), summing to 90 min.", "r²SCAN+rVV10 single point with independent-particle optics, 2 runs (24 atoms, 48 k-points, spin-polarised): 60 min (1 k-point for the optics, 86 empty bands) and 3.0 h (202 empty bands, k·p interpolation between the k-points) on 32 vCPUs (Intel Xeon).", "Together these used 183 vCPU-hours."]}}